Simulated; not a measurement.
{"formula": "La2ZnSi3", "space_group": "P-6m2", "property": "relaxed structure and formation energy", "method": {"name": "r²SCAN", "program": "dft", "known_error": "On alloys and other crystals with few anions or none in our tests, it missed measured formation enthalpies by 0.05 eV per atom and volumes by 1.5% on average. Its competing phases and elements may have used one too. Put on one zero, their energies agreed within 0.13 meV per atom in nine of ten, but about one magnetic run in fifty ended in another state."}, "notes": ["A learned potential took the relaxation's first steps, and DFT finished it. No distortion of lower symmetry was looked for, except any that an order of spins or orbitals brings, so the crystal may be unstable against one.", "The hull is built from a list of measured and predicted phases of these elements, in the same method. Most of those were relaxed by a learned potential and then loosely by DFT, which in a few left the potential's cell as it was.", "The states at the Fermi level are averaged over about 0.1 eV.", "A label such as Si1 counts that element's sites, in the structure's order.", "The formation energy is relative to double hcp La, hcp Zn and diamond Si."], "structure": {"cell": {"a": 4.173, "c": 8.735}, "sites": [["La", "2g", 0, 0, 0.2566], ["Zn", "1c", "1/3", "2/3", 0], ["Si", "1d", "1/3", "2/3", 0.5], ["Si", "1e", "2/3", "1/3", 0], ["Si", "1f", "2/3", "1/3", 0.5]], "relaxed_in": "r²SCAN", "before_relaxation": {"source": "a calculated one, made by putting other elements into a structure from the Materials Project or the Crystallography Open Database and relaxing it with the learned potential PET-OMat", "space_group": "P-6m2", "cell": {"a": 4.186, "c": 8.661}, "sites": [["La", "2g", 0, 0, 0.2575], ["Zn", "1c", "1/3", "2/3", 0], ["Si", "1d", "1/3", "2/3", 0.5], ["Si", "1e", "2/3", "1/3", 0], ["Si", "1f", "2/3", "1/3", 0.5]]}}, "values": {"formation_energy_eV_per_atom": -0.755, "energy_above_hull_meV_per_atom": 7, "cohesive_energy_eV_per_atom": 4.64, "band_gap_eV": 0.0, "states_at_fermi_level_per_eV_per_atom": 0.2, "unenhanced_sommerfeld_coefficient_mJ_per_K2_per_mol_of_atoms": 0.47, "density_g_per_cm3": 5.39, "volume_Å3_per_atom": 21.96, "magnetic_order": "none", "dimensions_of_bonding": 3, "is_polar": false, "nearest_neighbours_Å": {"Si–Si": 2.41, "Zn–Si": 2.41, "La–Si": 3.21}, "neighbours": {"La": "9 Si (6 at 3.21 and 3 at 3.29 Å) and 3 Zn at 3.29 Å", "Zn": "3 Si at 2.41 Å and 6 La at 3.29 Å", "Si1": "3 Si at 2.41 Å and 6 La at 3.21 Å", "Si2": "3 Zn at 2.41 Å and 6 La at 3.29 Å", "Si3": "3 Si at 2.41 Å and 6 La at 3.21 Å"}, "lowest_mixture_of_other_formulas": [{"formula": "La3Zn2Si4", "space_group": "C2/m", "share_of_atoms": 0.75, "formation_energy_eV_per_atom": -0.773, "structure_is_from": "Alexandria"}, {"formula": "LaSi2", "space_group": "I4_1/amd", "share_of_atoms": 0.25, "formation_energy_eV_per_atom": -0.705, "structure_is_from": "the Materials Project"}], "energy_above_that_mixture_meV_per_atom": 1}, "notes_on_the_results": {"notes": ["The crystal lies 7 meV per atom above another structure of this formula, one from Alexandria in space group Fmmm. That structure has a formation energy of −0.763 eV per atom and 21.9 Å³ per atom, and is listed with 12 atoms in its primitive cell. On its own mesh of k-points, that structure's gap is zero in r²SCAN.", "No lower state came from starting with parallel spins.", "It has no gap, as the valence and conduction bands overlap, by at least 0.56 eV."]}, "run_times": {"relaxation_and_ground_state": ["r²SCAN single point, 5 runs (6 atoms): from 6 s (324 k-points, light settings) to 14 s (864 k-points) on 4 vCPUs (AMD EPYC), summing to 53 s.", "r²SCAN relaxation (6 atoms, 405 k-points, 4 steps): 12 s on 4 vCPUs (AMD EPYC).", "r²SCAN single point with band energies, 3 runs (6 atoms, 500 k-points): from 8 s (bands at 21 k-points) to 22 s (bands at 158 k-points) on 4 vCPUs (AMD EPYC), summing to 41 s.", "r²SCAN single point with band energies (6 atoms, 500 k-points, bands at 427 k-points): 12 s on 16 vCPUs (AMD EPYC).", "Together these used 10 vCPU-minutes."]}}